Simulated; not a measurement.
{"formula": "C14H18ClN3O4", "space_group": "P-1", "property": "band gap", "method": {"name": "HSE06, without phonons or spin–orbit coupling, but for the values that name the coupling", "program": "dft", "known_error": ""}, "notes": ["Coordinates of k are in the reciprocal axes of the conventional cell."], "values": {"band_gap_eV": 3.11, "gap_type": "direct", "valence_top_at": "zone-boundary point k = (0, 0, 0.5)", "conduction_bottom_at": "zone-boundary point k = (0, 0, 0.5)", "least_direct_gap_eV": 3.11, "band_gap_with_spin_orbit_eV": 3.11}, "structure": {"cell": {"a": 7.398, "b": 7.997, "c": 12.381, "alpha": 98.04, "beta": 93.79, "gamma": 92}, "sites": [["C", "2i", 0.0039, 0.2911, 0.1768], ["C", "2i", 0.0237, 0.0246, 0.2459], ["C", "2i", 0.0499, 0.1236, 0.1634], ["C", "2i", 0.0477, 0.9041, 0.6591], ["C", "2i", 0.0729, 0.6375, 0.7283], ["C", "2i", 0.0987, 0.7356, 0.6436], ["C", "2i", 0.1764, 0.6768, 0.5387], ["C", "2i", 0.3215, 0.1852, 0.5099], ["C", "2i", 0.35, 0.2954, 0.4244], ["C", "2i", 0.429, 0.8574, 0.8791], ["C", "2i", 0.428, 0.2344, 0.3214], ["C", "2i", 0.4531, 0.9773, 0.8097], ["C", "2i", 0.4751, 0.0691, 0.2905], ["C", "2i", 0.4798, 0.6944, 0.8462], ["H", "2i", 0.0273, 0.369, 0.1138], ["H", "2i", 0.0604, 0.8939, 0.2365], ["H", "2i", 0.0659, 0.9775, 0.5933], ["H", "2i", 0.0696, 0.7066, 0.075], ["H", "2i", 0.1089, 0.0711, 0.0888], ["H", "2i", 0.1409, 0.4338, 0.7896], ["H", "2i", 0.1826, 0.1953, 0.5349], ["H", "2i", 0.2217, 0.5989, 0.0306], ["H", "2i", 0.2174, 0.4461, 0.5895], ["H", "2i", 0.2882, 0.6896, 0.3314], ["H", "2i", 0.3005, 0.6915, 0.2037], ["H", "2i", 0.3402, 0.0522, 0.4829], ["H", "2i", 0.3703, 0.886, 0.9569], ["H", "2i", 0.4159, 0.1067, 0.833], ["H", "2i", 0.4129, 0.2283, 0.5826], ["H", "2i", 0.4141, 0.4739, 0.2698], ["H", "2i", 0.4529, 0.9747, 0.3431], ["H", "2i", 0.4659, 0.5927, 0.8947], ["O", "2i", 0.1211, 0.4748, 0.7171], ["O", "2i", 0.1907, 0.7669, 0.4663], ["O", "2i", 0.2019, 0.7061, 0.0761], ["O", "2i", 0.3687, 0.6724, 0.2718], ["N", "2i", 0.2334, 0.5141, 0.5265], ["N", "2i", 0.3076, 0.4519, 0.4345], ["N", "2i", 0.4529, 0.3471, 0.2508], ["Cl", "2i", 0.2232, 0.3511, 0.9287]], "relaxed_in": "r²SCAN+rVV10", "starting_structure": "a measured one from the Crystallography Open Database"}, "ground_state": {"method": "r²SCAN+rVV10", "program": "dft", "energy_above_hull_meV_per_atom": 188, "band_gap_eV": 2.38, "magnetic_order": "none"}, "notes_on_the_results": {"notes": ["Spin–orbit coupling doesn't change the gap in r²SCAN on this structure, and so is taken not to change HSE06's.", "The remaining notes are on the crystal's structure and ground state.", "Its volume ends 6% smaller than in the measured structure from which it began. The calculation leaves out thermal and zero-point expansion."]}, "run_times": {"this_property": ["HSE06 single point with band energies (80 atoms, 12 k-points, bands at 6 k-points): 69 s on 32 vCPUs (Intel Xeon).", "r²SCAN single point, 2 runs (80 atoms): 11 s (18 k-points) and 28 s (60 k-points) on 16 vCPUs (AMD EPYC).", "r²SCAN single point with band energies, 2 runs (80 atoms, 18 k-points): 21 s (bands at 24 k-points) and 42 s (bands at 94 k-points) on 16 vCPUs.", "r²SCAN+SOC single point with band energies (80 atoms, 18 k-points, with a search for the band edges over many further k-points): 1.9 min on 16 vCPUs (Intel Xeon).", "Together these used 94 vCPU-minutes.", "Of these, the runs added for a study of the band edges with spin–orbit coupling (methods run: r²SCAN, r²SCAN+SOC) used 57 vCPU-minutes.", "A calculation may also rest on runs that weren't added for it."]}}